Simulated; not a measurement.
{"formula": "RbGe2Br5", "space_group": "Cmcm", "property": "Bader charges", "method": {"name": "r²SCAN+rVV10, with Bader's analysis of the density", "program": "our DFT code", "known_error": "In our tests on over 100 crystals, our DFT code's and VASP's mean charges of an element differed by 0.01 e in the median, and by about 0.3 e at most, in perchlorates, where our DFT code's match a calculation with all the electrons."}, "notes": ["Sites are numbered by element in the order of the structure's list, and are given only where an element's atoms differ by 0.05 e or more.", "A Bader charge is not an oxidation state: in a salt it's usually smaller, and in an alloy it also counts how the atoms share the space.", "Our own script averages the atoms' charges, and gives any maximum of the density on a bond between two like atoms of a non-metal or metalloid to those atoms.", "The remaining notes are on the crystal's structure and ground state.", "The gap of a halide in r²SCAN+rVV10 is typically 25 to 35% too narrow, by our tests."], "values": {"mean_charges_e": {"Rb": 0.85, "Ge": 1.0, "Br": -0.57}, "charges_of_unlike_sites_e": {"Br1": -0.61, "Br2": -0.58, "Br3": -0.55}, "mean_basin_volumes_Å3": {"Rb": 27.9, "Ge": 18.4, "Br": 36.7}}, "structure": {"cell": {"a": 5.558, "b": 12.369, "c": 14.545}, "sites": [["Rb", "4c", 0, 0.008, 0.25], ["Ge", "8f", 0, 0.3588, 0.0652], ["Br", "4c", 0, 0.2967, 0.25], ["Br", "8f", 0, 0.1467, 0.5531], ["Br", "8f", 0, 0.441, 0.6164]], "relaxed_in": "r²SCAN+rVV10", "starting_structure": "a calculated one from the Alexandria database"}, "ground_state": {"method": "r²SCAN+rVV10", "program": "our DFT code", "energy_above_hull_meV_per_atom": 29, "magnetic_order": "none"}, "notes_on_the_results": {"notes": ["The remaining notes are on the crystal's structure and ground state.", "The crystal lies 29 meV per atom above another structure of this formula, one built by analogy in space group Ima2."]}, "run_times": {"this_property": ["Our DFT code, r²SCAN+rVV10 single point with Bader charges (16 atoms, 80 k-points): 15 s on 16 vCPUs (Intel Xeon)."]}}